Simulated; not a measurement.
{"formula": "SrPt2SbAs", "space_group": "P4/nmm", "property": "optical response and colour of a metal", "method": {"name": "r²SCAN", "program": "dft", "known_error": "In our tests on 21 metals, its reflectance near 633 nm missed the measured one by 4 percentage points in the median, but by 19 to 28 in copper, TiN and AuAl₂, and in an earlier test by 38 in VN."}, "notes": ["The spectrum is that of independent particles, without local fields or spin–orbit coupling. The free electrons' damping isn't calculated, but taken as 0.1 eV. The transitions between bands are smeared by 0.1 eV, and their lifetimes, which would smooth peaks and dips, are left out.", "A reflectance is a flat surface's at normal incidence, and the colour is that of its mirror reflection in daylight. They and ε are means over polarisations. The film is free-standing and has that mean ε, and the sunlight is AM1.5G. The sphere is far smaller than the wavelength, and a value for a range is a mean over photon energy.", "The lowest plasmon is taken as the first energy at which ε₁ rises through zero with an ε₂ under 2, or under 5 if that zero is sharp. The strongest peak of energy loss can lie far higher. Over 8 eV ε₁ often grazes zero, so the plasmon can be many eV wide, and another zero could have counted. Its energy hasn't been tested against measurement."], "values": {"unscreened_plasma_energy_of_free_electrons_eV": 4.19, "least_unscreened_plasma_energy_over_polarisations_eV": 2.27, "polarisation_of_plasmon_and_onset": "across c", "lowest_plasmon_eV": 14.86, "interband_onset_eV": null, "reflectance_percent": {"450 nm": 33, "550 nm": 52, "633 nm": 56, "650 nm": 59}, "permittivity_at_633_nm": {"ε1": -5.5, "ε2": 11}, "interband_ε2": {"0.5 eV": 50, "0.75 eV": 35, "1 eV": 29, "1.25 eV": 24, "1.5 eV": 24, "2 eV": 11, "3 eV": 7.6, "5 eV": 7.8}, "plasmonic_quality_−ε1/ε2_at_633_nm": 0.49, "colour_CIELAB": {"L*": 76, "a*": -1, "b*": 17, "C*": 17}, "sunlight_absorbed_by_an_opaque_piece_percent": 42, "daylight_through_a_10_nm_film_percent": 40, "width_of_hyperbolic_range_eV": 0.0, "absorption_of_a_small_sphere_in_water_um2_per_um3": {"400 to 700 nm": 26, "700 to 1350 nm": 6.0}, "mean_interband_ε2_from_800_to_2500_nm": 31}, "structure": {"origin_choice": 2, "cell": {"a": 4.609, "c": 10.217}, "sites": [["Sr", "2c", 0.25, 0.25, 0.261], ["Pt", "2a", 0.75, 0.25, 0], ["Pt", "2c", 0.25, 0.25, 0.6052], ["Sb", "2c", 0.25, 0.25, 0.865], ["As", "2b", 0.75, 0.25, 0.5]], "relaxed_in": "r²SCAN", "starting_structure": "a calculated one from the Open Quantum Materials Database"}, "ground_state": {"method": "r²SCAN", "program": "dft", "energy_above_hull_meV_per_atom": 14, "magnetic_order": "none"}, "notes_on_the_results": {"notes": ["The free electrons' plasma energy is 4.19 eV (4.9 across c and 2.3 along c). The plasmon is given for light polarised across c, where the crystal conducts best. That polarisation's ε₁ first rises through zero at 2.71 eV, but with an ε₂ of 8.1 that is too damped to count as a plasmon. The lowest zero that is sharp, or has little loss, is the plasmon at 14.86 eV.", "For light polarised across c, the ε₂ of the transitions between bands is already over 1 at 0.3 eV, the lowest energy that is looked at, so no onset is given. A clear window, in which it stays under 1 just above the plasmon, is looked for only where the plasmon lies under 5 eV.", "At 633 nm, depending on the polarisation, it reflects 55% across c and 60% along c, a contrast of 5 points.", "Between 0.5 and 5 eV, a small sphere of it in water absorbs with its most prominent peak at 2.60 eV, where its cross-section for each volume is 34 μm² per μm³ and ε is −0.30 + 4.8i for the polarisation that absorbs most. By 5 eV that cross-section has risen further, to 48. The sphere's plasmon needs ε₁ near −3.5 and a small ε₂.", "From 6.62 eV to 7.46 eV, ε₁ is negative for one polarisation and positive for another, and that is the widest of several such stretches. But to count as hyperbolic it has to be larger in size than ε₂ in both, and no such range is 0.05 eV wide. Within that stretch it comes nearest at 7.20 eV, where ε is −0.76 + 5.0i across c and 0.79 + 5.4i along c."]}, "run_times": {"this_property": ["r²SCAN single point with independent-particle optics (10 atoms, 294 k-points, 147-point k-mesh for the optics, 170 bands, k·p interpolation between the k-points): 86 s on 4 vCPUs (AMD EPYC)."]}}